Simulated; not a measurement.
{"series": "Pt(CH2CHCH2)* + H* → Pt* + CH3CHCH2*, on the clean faces of conductors", "what_changes": "the face", "about": "These values are gathered from the members' own records, and the series may have further members that aren't given here. A pair of members is compared in the methods that have both. The methods disagree on it if two put it in opposite orders, each by more than any stated margin, and it's otherwise too close to tell if one is within that margin. Signs are counted likewise. A percentage is null where the mean size is within the margin. Agreement between methods doesn't show that they're right.", "quantities": [{"quantity": "the reaction's energy, in eV", "methods_and_checks": ["Plane-wave PAW DFT. rev-vdW-DF2 made the structures and vibrations, from starts that learned potentials proposed, and r²SCAN+rVV10, optB88-vdW and RPBE are single points on those structures. optB88-vdW is close kin to rev-vdW-DF2, so their agreement shows little, and RPBE has no dispersion, so it binds large fragments too weakly. A star marks what is adsorbed. Each fragment is alone in its cell on a clean face, where a film that grows is crowded and rough. Energies are electronic, with no zero-point energy unless they say so. Against 9 binding energies of H, O and small molecules on Ru, Rh and Ir, derived from measurements, the mean absolute error was 0.33 eV (29% of the mean size) in rev-vdW-DF2, 0.49 (43%) in r²SCAN+rVV10, 0.33 (29%) in optB88-vdW and 0.29 (25%) in RPBE. In rev-vdW-DF2, all of them were too strong. RPBE's error is mostly that of NH₃ and two alkanes, which it binds too weakly or not at all. In rev-vdW-DF2, 7 differences between them of over 0.2 eV (0.61 on average) were 25% off, and 100% had the right sign. So rev-vdW-DF2 missed our pass mark (0.2 eV and 25%, with differences under 50% off and 85% right in sign). Trends between faces are barely tested. No measured case had a halogen, a precursor or a large ligand, or was on Mo or a compound. In all 26 whole reactions that were checked against tabulated enthalpies (of metal halides, carbonyls and RuO₄), all four methods put the way from the gaseous precursor to the film too far uphill, by a mean 1.6 to 1.9 eV a molecule (47% to 57% of the mean size). Their spread doesn't show this error, and how it's shared among the steps is unknown."], "members": [{"member": "Pt(111)", "rev-vdW-DF2": 0.5, "r²SCAN+rVV10": 0.57, "optB88-vdW": 0.41, "RPBE": 0.49}, {"member": "PtSi(011)", "rev-vdW-DF2": 0.38, "r²SCAN+rVV10": 0.5, "optB88-vdW": 0.33, "RPBE": 0.26}], "agreement": {"margin": 0.05, "all methods but RPBE": {"on_each_member's_sign": {"agree": 2, "disagree": 0}, "on_each_pair's_order": {"agree": 1, "disagree": 0}}, "all methods": {"on_each_member's_sign": {"agree": 2, "disagree": 0}, "on_each_pair's_order": {"agree": 1, "disagree": 0}}, "r²SCAN+rVV10 against rev-vdW-DF2": {"on_each_member's_sign": {"agree": 2, "disagree": 0}, "on_each_pair's_order": {"agree": 1, "disagree": 0}, "mean_difference": 0.095, "mean_absolute_difference_as_percent_of_the_mean_size": 21.6, "mean_absolute_difference_in_changes_between_members_as_percent_of_their_mean_size": 41.7}, "optB88-vdW against rev-vdW-DF2": {"on_each_member's_sign": {"agree": 2, "disagree": 0}, "on_each_pair's_order": {"agree": 1, "disagree": 0}, "mean_difference": -0.07, "mean_absolute_difference_as_percent_of_the_mean_size": 15.9, "mean_absolute_difference_in_changes_between_members_as_percent_of_their_mean_size": 33.3}, "RPBE against rev-vdW-DF2": {"on_each_member's_sign": {"agree": 2, "disagree": 0}, "on_each_pair's_order": {"agree": 1, "disagree": 0}, "mean_difference": -0.065, "mean_absolute_difference_as_percent_of_the_mean_size": 14.8, "mean_absolute_difference_in_changes_between_members_as_percent_of_their_mean_size": 91.7}}}, {"quantity": "the barrier, as the rise from the reactants to the highest of them, the top and the products, in eV", "methods_and_checks": ["Plane-wave PAW DFT. rev-vdW-DF2 made the structures and vibrations, from starts that learned potentials proposed, and r²SCAN+rVV10, optB88-vdW and RPBE are single points on those structures. optB88-vdW is close kin to rev-vdW-DF2, so their agreement shows little, and RPBE has no dispersion, so it binds large fragments too weakly. A star marks what is adsorbed. Each fragment is alone in its cell on a clean face, where a film that grows is crowded and rough. Energies are electronic, with no zero-point energy unless they say so. Against 15 barriers of small molecules on Ru, Rh, Ir and NiAl, derived from measurements (three are those of functionals that match molecular beams, one of them RPBE), the mean absolute error was 0.41 eV (46% of the mean size) in rev-vdW-DF2, 0.50 (55%) in r²SCAN+rVV10, 0.35 (39%) in optB88-vdW and 0.16 (18%) in RPBE. On average rev-vdW-DF2 put the 7 from the gas 0.56 eV (77%) too low, the 5 splittings on the surface 0.29 eV (31%) too low and the 3 recombinations 0.28 eV (22%) too high. In rev-vdW-DF2, 29 differences between them of over 0.2 eV (0.87 on average) were 58% off, and 86% had the right sign. So rev-vdW-DF2 missed our pass mark (0.2 eV and 25%, with differences under 50% off and 85% right in sign). RPBE met it. Trends between faces are barely tested. No measured case had a halogen, a precursor or a large ligand, or was on Mo or a silicide. In all 26 whole reactions that were checked against tabulated enthalpies (of metal halides, carbonyls and RuO₄), all four methods put the way from the gaseous precursor to the film too far uphill, by a mean 1.6 to 1.9 eV a molecule (47% to 57% of the mean size). Their spread doesn't show this error, and how it's shared among the steps is unknown."], "members": [{"member": "Pt(111)", "rev-vdW-DF2": 0.93, "r²SCAN+rVV10": 1.01, "optB88-vdW": 0.91, "RPBE": 1.04}, {"member": "PtSi(011)", "note": "The saddle's mode hardly changes the reacting Pt–C or C–H distance, so it's mainly another motion, such as a turn, a slide or an approach to the slab.", "rev-vdW-DF2": 1.5, "r²SCAN+rVV10": 1.71, "optB88-vdW": 1.47, "RPBE": 1.53}], "agreement": {"margin": 0.05, "all methods but RPBE": {"on_each_member's_sign": {"agree": 2, "disagree": 0}, "on_each_pair's_order": {"agree": 1, "disagree": 0}}, "all methods": {"on_each_member's_sign": {"agree": 2, "disagree": 0}, "on_each_pair's_order": {"agree": 1, "disagree": 0}}, "r²SCAN+rVV10 against rev-vdW-DF2": {"on_each_member's_sign": {"agree": 2, "disagree": 0}, "on_each_pair's_order": {"agree": 1, "disagree": 0}, "mean_difference": 0.145, "mean_absolute_difference_as_percent_of_the_mean_size": 11.9, "mean_absolute_difference_in_changes_between_members_as_percent_of_their_mean_size": 22.8}, "optB88-vdW against rev-vdW-DF2": {"on_each_member's_sign": {"agree": 2, "disagree": 0}, "on_each_pair's_order": {"agree": 1, "disagree": 0}, "mean_difference": -0.025, "mean_absolute_difference_as_percent_of_the_mean_size": 2.1, "mean_absolute_difference_in_changes_between_members_as_percent_of_their_mean_size": 1.8}, "RPBE against rev-vdW-DF2": {"on_each_member's_sign": {"agree": 2, "disagree": 0}, "on_each_pair's_order": {"agree": 1, "disagree": 0}, "mean_difference": 0.07, "mean_absolute_difference_as_percent_of_the_mean_size": 5.8, "mean_absolute_difference_in_changes_between_members_as_percent_of_their_mean_size": 14.0}}}]}